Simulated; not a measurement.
{"formula": "BaAgP0.733Sb0.267", "space_group": "P6_3/mmc", "property": "random alloy", "of": {"alloy": "BaAgP1-xSbx", "x": 0.267}, "method": {"name": "r²SCAN+rVV10 on a special quasirandom cell of 90 atoms, at 0 K and without the entropy of mixing; the gap is HSE06's without spin–orbit coupling, self-consistent on one k-point, plus what a dense mesh adds in the end members, and with degenerate band edges averaged", "program": "The DFT code, and icet 4.0 for the arrangement", "known_error": "In our tests on 80 compounds of Cu or Ag, HSE06 missed the measured gap by 0.35 eV on average, and was usually too narrow; in 15 alloys, mostly of tetrahedral semiconductors, its bowing was 0.2 eV off on average."}, "notes": ["The distances are means over each shared site's 3 nearest atoms."], "values": {"band_gap_eV": 0.72, "band_gap_with_spin_orbit_eV": null, "gap_type": "indirect", "valence_top_at": "Γ", "conduction_bottom_at": "M", "least_direct_gap_eV": 1.14, "bowing_at_this_x_eV": -0.21, "end_members_gaps_in_this_structure_eV": {"BaAgP": 0.75, "BaAgSb": 0.5}, "mixing_energy_meV_per_atom": 16.5, "interaction_parameter_eV_per_shared_site": 0.253, "formation_energy_eV_per_atom": -0.884, "density_g_per_cm3": 6.12, "volume_Å3_per_atom": 27.19, "volume_above_vegards_law_percent": 0.3, "mean_nearest_neighbour_distances_Å": {"Ag–P": 2.6, "Ag–Sb": 2.78}}, "structure": {"cell": {"a": 4.579, "c": 8.984}, "sites": [["Ba", "2a", 0, 0, 0], ["Ag", "2c", "1/3", "2/3", 0.25], [{"P": 0.733, "Sb": 0.267}, "2d", "1/3", "2/3", 0.75]], "relaxed_in": "r²SCAN+rVV10", "starting_structure": "one between the relaxed BaAgP and BaAgSb, both begun in the structure of BaAgP, which is a measured one from the Crystallography Open Database"}, "ground_state": {"method": "r²SCAN+rVV10", "program": "dft", "energy_above_hull_meV_per_atom": 16}, "notes_on_the_results": {"notes": ["The gap with spin–orbit coupling has no value, since the coupling may have inverted r²SCAN+rVV10's bands, whose gap is 0.39 eV without it. Taken as it stands, the coupling's change of −0.05 eV would give 0.67 eV.", "The structure is the supercell's average, in BaAgP's symmetry, and the atoms lie up to 0.21 Å from its sites. A learned potential took the relaxation's first steps, and DFT finished it.", "The formation energy is relative to bcc Ba, fcc Ag, black P (measured enthalpies usually start from red P or else from white P, which lies higher) and rhombohedral Sb."]}, "run_times": {"this_property": ["r²SCAN+rVV10 single point, 3 runs (6 atoms): from 3 s (75 k-points, spin-polarised) to 11 s (405 k-points) on 4 vCPUs, summing to 21 s.", "r²SCAN+rVV10 relaxation (6 atoms, 196 k-points, 4 steps): 8 s on 4 vCPUs (Intel Xeon 6975P-C).", "r²SCAN+rVV10 single point with band energies, 2 runs (6 atoms, 196 k-points): 9 s (bands at 8 k-points) and 13 s (bands at 77 k-points) on 4 vCPUs (Intel Xeon Platinum 8259CL).", "The learned potential PET-MAD, first guess at the structure, which DFT may not use (6 atoms): 11 s on 4 vCPUs (AMD EPYC).", "r²SCAN+rVV10 single point, 6 runs (6 atoms): from 5 s (75 k-points, light settings) to 12 s (120 k-points) on 4 vCPUs (AMD EPYC), summing to 47 s.", "r²SCAN+rVV10 relaxation (6 atoms, 144 k-points, 5 steps): 12 s on 4 vCPUs (AMD EPYC).", "r²SCAN+rVV10 relaxation (90 atoms, 2×2×2 k-mesh, 4 steps): 90 s on 16 vCPUs (AMD EPYC).", "r²SCAN+rVV10 single point with band energies, 5 runs (6 atoms): from 6 s (15 k-points, bands at 2 k-points) to 16 s (196 k-points, bands at 84 k-points) on 4 vCPUs (AMD EPYC), summing to 48 s.", "r²SCAN+rVV10 single point with band energies (90 atoms, 1 k-point, bands at 4 k-points): 37 s on 16 vCPUs (AMD EPYC).", "The learned potential PET-MAD, relaxations of the shaken end members, with the choice of their supercell (90 atoms): 38 s on 4 vCPUs (AMD EPYC).", "HSE06 single point with band energies, 4 runs (6 atoms, bands at 2 k-points): from 20 s to 37 s (both of those: 108 k-points) on 16 vCPUs (AMD EPYC), summing to 1.8 min.", "icet and the learned potential PET-MAD, search for a special quasirandom structure, and its relaxation to start DFT from (90 atoms): 56 s on 4 vCPUs (AMD EPYC).", "r²SCAN+rVV10+SOC single point with band energies, 2 runs (6 atoms, 15 k-points, bands at 2 k-points): 9 to 13 s each on 4 vCPUs (AMD EPYC).", "r²SCAN+rVV10+SOC single point with band energies (90 atoms, 1 k-point, bands at 2 k-points): 78 s on 16 vCPUs (AMD EPYC).", "HSE06 single point with unfolded bands (90 atoms, 1 k-point, bands at 2 k-points): 21 min on 32 vCPUs (AMD EPYC).", "Together these used 13 vCPU-hours.", "Its runs, timed or not, include those on its pure end members."]}}